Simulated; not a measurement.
{"step": "SiBrI2* → SiI2* + Br*", "face": "NbSi₂(10-12)", "about": "Part of a network of reactions for the thermal atomic layer deposition of NbSi2 on itself. The slab was cut from the crystal at rev-vdW-DF2's lattice (a = 4.810, c = 6.607 Å), and is 7.6 Å thick, with its lowest 52% of atoms held and Si outermost. In rev-vdW-DF2 it had the lowest surface energy, by only 1 to 3%, of 24 endings of 6 low-index faces that aren't polar, each in its smallest cell, at chemical potentials midway between those of the film's equilibria with its two neighbouring solids. In rev-vdW-DF2's tests of this slab with Cl, CO and an adatom, a finer k-mesh than the energies' moved an energy of adsorption by up to 0.006 eV (0.5%), a wider cell (where the site was the same) by 0.01 eV (1.0%), and more held layers by 0.03 eV (2.5%), where the percentages are of those energies' mean size.", "method": "Plane-wave PAW DFT in our DFT code. rev-vdW-DF2 made the structures and vibrations, from starts that learned potentials proposed, and r²SCAN+rVV10, optB88-vdW and RPBE are single points on those structures. optB88-vdW is close kin to rev-vdW-DF2, so their agreement shows little, and RPBE has no dispersion, so it binds large fragments too weakly. A star marks what is adsorbed. Each fragment is alone in its cell on a clean face, where a film that grows is crowded and rough. Energies are electronic, with no zero-point energy unless they say so. The slab is Nb27Si60, with its lowest 45 atoms held, in a cell of 1.53 nm² by 25 Å, with a dipole correction. Its k-mesh is 2×2 shifted for structures and 3×3 shifted for energies, which are extrapolated from a Gaussian smearing of 0.2 eV. Each energy had a search for lower electronic states. rev-vdW-DF2's also tested for a magnet, and the other methods have spin only where it found one. Wavenumbers are with the slab held still, so by the reduced mass the stretch of a bond to one of its atoms is too low, by up to about half where that atom is much the lighter. Reactants and products are each at their lowest found, and apart, from runs that aren't among those timed here. Atoms count as bonded within 1.22 times the sum of their covalent radii plus 0.1 Å, and hollows of different stacking aren't told apart.", "search": "The learned potential PET-MAD began 18 scans and 40 guesses with the bonds half made, and refined the lowest, which it also tried at 24 other places. Another learned potential climbed from 32 copies of the lowest tops. DFT tried 4 of the lowest paths, and a lower one may exist. Moves between sites and conformers are taken to be faster than the step. One calculator jumped between all these structures, which is the likely cause of any warning on its trajectory's energy.", "known_errors": ["Against 15 barriers of small molecules on Ru, Rh, Ir and NiAl, derived from measurements (three are those of functionals that match molecular beams, one of them RPBE), the mean absolute error was 0.41 eV (46% of the mean size) in rev-vdW-DF2, 0.50 (55%) in r²SCAN+rVV10, 0.35 (39%) in optB88-vdW and 0.16 (18%) in RPBE. On average rev-vdW-DF2 put the 7 from the gas 0.56 eV (77%) too low, the 5 splittings on the surface 0.29 eV (31%) too low and the 3 recombinations 0.28 eV (22%) too high. In rev-vdW-DF2, 29 differences between them of over 0.2 eV (0.87 on average) were 58% off, and 86% had the right sign. So rev-vdW-DF2 missed our pass mark (0.2 eV and 25%, with differences under 50% off and 85% right in sign). RPBE met it. Trends between faces are barely tested. No measured case had a halogen, a precursor or a large ligand, or was on Mo or a silicide.", "A random 162 steps were searched again on PET-MAD alone, about three times as hard and from another seed. In rev-vdW-DF2 its top was over 0.1 eV lower (about 14% of a typical barrier) in 24, and that much higher in 11. Only 10 of the lower ones were converged saddles that lead to the products, and those were at most 0.5 eV lower.", "As a test of the program alone, VASP made r²SCAN+rVV10 single points on the same structures for 1099 steps of smaller fragments without spin. Its barriers differed from our DFT code's by a mean 0.004 eV (0.6% of their mean size), and by at most 0.03."], "outcome": "The top is a saddle that was converged on DFT's forces, with a negative curvature along its mode. DFT relaxations from its two sides gave the structures before and after it. Those could stop at 0.05 eV/Å, so either may be a shelf and no true minimum.", "top_above_the_reactants_eV": {"rev-vdW-DF2": 0.27, "r²SCAN+rVV10": 0.27, "optB88-vdW": 0.3, "RPBE": 0.29, "range": "0.03 eV, 11% of their mean size (0.03 eV without RPBE)"}, "reaction_energy_eV": {"rev-vdW-DF2": -0.5, "r²SCAN+rVV10": -0.79, "optB88-vdW": -0.39, "RPBE": -0.41, "range": "0.40 eV, 77% of their mean size (0.40 eV without RPBE)", "signs": "agree"}, "rates": {"about": "By transition-state theory, at kT/h over the highest in free energy of the top and the two sides, with no tunnelling, diffusion or count of equivalent paths. Where two fragments meet, a constant is per site, and is to be multiplied by both coverages. The adsorbate's atoms vibrate harmonically on a rigid slab, with imaginary modes and those under 50 cm⁻¹ raised to that, which understates the entropy of what is loosely bound.", "°C": [200, 300, 400], "forward": {"rev-vdW-DF2_zero_point_change_to_the_top_eV": -0.01, "rev-vdW-DF2_prefactor_over_the_top_at_300_°C_per_s": "2.2e+12", "log10_rate_constant_per_s": {"rev-vdW-DF2": [9.6, 10.1, 10.4], "r²SCAN+rVV10": [9.5, 10.0, 10.4], "optB88-vdW": [9.2, 9.8, 10.2], "RPBE": [9.4, 9.9, 10.3], "range": [0.4, 0.3, 0.2], "range_without_RPBE": [0.4, 0.3, 0.2]}}, "backward": {"rev-vdW-DF2_zero_point_change_to_the_top_eV": 0.0, "rev-vdW-DF2_prefactor_over_the_top_at_300_°C_per_s": "3.2e+12", "log10_rate_constant_per_s": {"rev-vdW-DF2": [4.4, 5.8, 6.8], "r²SCAN+rVV10": [1.2, 3.2, 4.5], "optB88-vdW": [5.2, 6.5, 7.4], "RPBE": [5.1, 6.4, 7.3], "range": [4.0, 3.3, 2.9], "range_without_RPBE": [4.0, 3.3, 2.9]}}}, "in_rev-vdW-DF2": {"apart": {"SiBrI2*": "Si to 1 Nb; I to 1 Nb and 1 Si", "Br*": "Br to 1 Nb and 1 Si", "SiI2*": "I to 1 Nb; Si to 1 Nb and 3 Si"}, "along_the_path": {"before": {"eV_against_the_top_on_the_structures_mesh": -0.24, "parting_Br1–Si2_Å": 2.29, "bonded": "Si to 1 Nb; I to 1 Nb and 1 Si"}, "top": {"eV_against_the_top_on_the_structures_mesh": 0.0, "parting_Br1–Si2_Å": 2.71, "bonded": "Br to 1 Si; Si to 1 Nb and 1 Si; I to 1 Nb and 1 Si"}, "after": {"eV_against_the_top_on_the_structures_mesh": -0.66, "parting_Br1–Si2_Å": 4.21, "bonded": "Br to 1 Nb and 1 Si; Si to 1 Nb and 1 Si; I to 1 Nb"}}, "at_the_top": {"bonds_to_the_slab_Å": {"Br1–Si(s)": [2.49], "Si2–Nb(s)": [2.51], "Si2–Si(s)": [2.89], "I3–Si(s)": [2.99], "I3–Nb(s)": [3.08]}, "own_bonds_Å": {"Br1–Si2": 2.71, "Si2–I3": 2.65, "Si2–I4": 2.49}, "bader_charge_e": -0.59, "bader_charges_e": {"Br1": -0.52, "Si2": 0.68, "I3": -0.34, "I4": -0.42}, "work_function_eV": {"clean": 4.98, "with_it": 4.85}, "d_band_centre_of_the_bonded_atoms_when_clean_eV": 0.62, "largest_move_of_a_slab_atom_Å": 0.16, "wavenumbers_cm-1": "68i 22 30 40 57 72 82 91 115 166 248 383", "structure_Å": "Br1 0.00 0.00 2.40; Si2 -1.84 -1.85 1.68; I3 -3.61 0.11 1.87; I4 -2.03 -3.17 3.78; Si(s) -0.45 0.01 -0.05; Nb(s) -1.43 -2.37 -0.75; Nb(s) -2.85 0.57 -1.08; Si(s) -5.36 -0.55 -0.46"}}, "doubts": ["Some of these results are doubtful; see the notes after them."], "notes_on_the_results": {"doubts": ["SiI2* moves distant atoms of the slab by up to 0.8 Å, so its energy may include a change of the face itself."]}, "run_times": ["a search for a fragment's poses with the learned potential PET-MAD (91 atoms): 280 s on 16 vCPUs (AMD EPYC).", "a search for a step's saddles with the learned potential PET-MAD (91 atoms): 471 s on 16 vCPUs (AMD EPYC).", "rev-vdW-DF2 search for a saddle and its ends in our DFT code, with the learned potential PET-MAD choosing the steps, 2 runs (91 atoms): 283 to 601 s each on 16 vCPUs (AMD EPYC).", "rev-vdW-DF2 relaxation of a slab in our DFT code (87 atoms): 33 s on 16 vCPUs (AMD EPYC).", "rev-vdW-DF2 single point on a slab in our DFT code, with a search for lower electronic states, 3 runs (87 to 91 atoms): 16 to 175 s each on 16 vCPUs (AMD EPYC).", "r²SCAN+rVV10 single point on a slab in our DFT code, with a search for lower electronic states, 2 runs (87 to 91 atoms): 89 to 97 s each on 16 vCPUs (AMD EPYC).", "optB88-vdW single point on a slab in our DFT code, with a search for lower electronic states, 2 runs (87 to 91 atoms): 35 to 48 s each on 16 vCPUs (AMD EPYC).", "RPBE single point on a slab in our DFT code, with a search for lower electronic states, 2 runs (87 to 91 atoms): 24 to 27 s each on 16 vCPUs (AMD EPYC).", "searches for saddles and their ends with a learned potential, and not DFT (91 atoms): 18 s on one shared H100.", "rev-vdW-DF2 force constants of an adsorbate by finite differences in our DFT code (91 atoms): 273 s on 16 vCPUs (AMD EPYC)."]}